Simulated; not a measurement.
{"formula": "HfMo2Be9", "space_group": "R-3m", "property": "electric field gradients and quadrupole couplings", "method": {"name": "r²SCAN", "program": "dft", "known_error": "In our tests on 74 crystals, 83 quadrupole couplings of various elements lay typically 10% from the measured ones, and within 25% four times in five, though small ones can be far off."}, "notes": ["The gradients are for atoms at rest. Vzz is the tensor's principal value of largest size. A coupling is the size of eQVzz/h, for the isotope's tabulated quadrupole moment Q (Stone, IAEA, INDC(NDS)-0833, 2021). A site's number counts its element's sites in the structure's order.", "Spin–orbit coupling is left out, which can move the gradients at and beside Hf. In our tests it moved some heavy elements' by next to nothing, and Bi's in Bi₂Se₃ by over half."], "caution": "Some of these results are doubtful; see the notes after them.", "structure": {"cell": {"a": 4.472, "c": 21.117}, "sites": [["Hf", "3a", 0, 0, 0], ["Mo", "6c", 0, 0, 0.1449], ["Be", "3b", 0, 0, 0.5], ["Be", "6c", 0, 0, 0.3341], ["Be", "18h", 0.1645, 0.8355, 0.2497]], "relaxed_in": "r²SCAN", "starting_structure": "a calculated one from the Open Quantum Materials Database"}, "values": {"sites": {"Hf": {"Vzz_1e21_V_per_m2": -14.7, "asymmetry": 0.0, "isotope": "177Hf", "quadrupole_coupling_size_MHz": 1196, "highest_NQR_line_MHz": 256}, "Mo": {"Vzz_1e21_V_per_m2": 4.09, "asymmetry": 0.0, "isotope": "95Mo", "quadrupole_coupling_size_MHz": 2.18, "highest_NQR_line_MHz": 0.653}, "Be1": {"Vzz_1e21_V_per_m2": 0.18, "asymmetry": 0.0, "Vzz_axis": "along c", "isotope": "9Be", "quadrupole_coupling_size_MHz": 0.225, "highest_NQR_line_MHz": 0.112}, "Be2": {"Vzz_1e21_V_per_m2": -0.18, "asymmetry": 0.0, "Vzz_axis": "along c", "isotope": "9Be", "quadrupole_coupling_size_MHz": 0.23, "highest_NQR_line_MHz": 0.115}, "Be3": {"Vzz_1e21_V_per_m2": 0.1, "asymmetry": 0.84, "Vzz_axis": "at 40° to its shortest bond (to Be)", "isotope": "9Be", "quadrupole_coupling_size_MHz": 0.131, "highest_NQR_line_MHz": 0.073}}}, "ground_state": {"method": "r²SCAN", "program": "dft", "energy_above_hull_meV_per_atom": 0, "magnetic_order": "none"}, "notes_on_the_results": {"notes": ["At Hf and Mo, a coarser mesh of k-points may change the gradient by up to a quarter, or by 0.04 × 10²¹ V/m² where it is small.", "Where the asymmetry is near 1, Vzz's sign and axis say little."]}, "run_times": {"this_property": ["r²SCAN single point with electric field gradients (12 atoms, 1,568 k-points): 11 s on 16 vCPUs (Intel Xeon).", "r²SCAN single point with electric field gradients (12 atoms, 864 k-points): 19 s on 4 vCPUs (Intel Xeon).", "Together these used 4.2 vCPU-minutes."]}}